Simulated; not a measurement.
{"formula": "Cs3NpO2Cl4", "space_group": "C2/c", "property": "a calculation that gave no result", "of": {"calculation": "the dielectric response"}, "method": {"name": "the dielectric response, for the crystal as relaxed in r²SCAN+rVV10", "program": "dft"}, "notes": ["Perturbation theory here doesn't take r²SCAN+rVV10 with spin. So this calculation moves atoms for the vibrations and the Born charges, and takes the electronic permittivity from HSE06, or failing that from PBEsol. It also repeats the whole in PBEsol, for comparison.", "The remaining notes are on the crystal's structure and ground state.", "A partly filled 5f shell has several states in r²SCAN, and a calculation can end in one that is up to 0.1 eV per atom above the lowest, with another gap and another ranking of the magnetic orders.", "The ground state's moments on neptunium are the spins alone, without the orbital moments that spin–orbit coupling brings. The real moments on neptunium, and their order, may be quite different, or they may vanish.", "r²SCAN puts the filled 5f levels of neptunium too high and the empty ones too low, so the real gap may be much wider than r²SCAN's, as it was by 1.5 to 2 eV in our tests of three dioxides.", "With spin–orbit coupling a gap in r²SCAN+rVV10 is usually too narrow, so it needn't be nearer the real one than the gap without.", "r²SCAN+rVV10 can choose the wrong magnetic order, or give one to a crystal that really has none."], "caution": "The crystal's structure or ground state is in some doubt; see the notes after the results.", "structure": {"cell": {"a": 15.575, "b": 7.166, "c": 12.657, "beta": 117.57}, "sites": [["Cs", "4e", 0, 0.0741, 0.25], ["Cs", "8f", 0.1508, 0.3102, 0.6274], ["Np", "4c", 0.25, 0.25, 0], ["O", "8f", 0.1983, 0.1053, 0.8665], ["Cl", "8f", 0.0959, 0.1793, 0.0468], ["Cl", "8f", 0.1533, 0.4442, 0.3641]], "relaxed_in": "r²SCAN+rVV10", "starting_structure": "a measured one from the Crystallography Open Database"}, "ground_state": {"method": "r²SCAN+rVV10", "program": "dft", "energy_above_hull_meV_per_atom": 11, "magnetic_order": "ferromagnetic", "kind_of_order_is_decided_in_this_method": false}, "notes_on_the_results": {"notes": ["It was stopped before it finished.", "The remaining notes are on the crystal's structure and ground state.", "The magnetic order is undecided, since the lowest states are too close to rank with confidence. The spins lie 7.2 Å or more apart and hardly couple, so they would be paramagnetic at all but the lowest temperatures."]}, "run_times": {"this_calculation": ["r²SCAN+rVV10 finite-difference Γ-point phonons with their ground state, with its SCF unconverged (20 atoms, 30 k-points, spin-polarised): 11 min on 16 vCPUs (AMD EPYC).", "r²SCAN+rVV10 finite-difference Γ-point phonons with their ground state, unfinished (20 atoms, 30 k-points, spin-polarised): 5.0 h on 16 vCPUs (AMD EPYC).", "Together these used 83 vCPU-hours."]}}